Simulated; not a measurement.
{"formula": "Ag3IrBr8", "space_group": "R-3m", "property": "electric field gradients and quadrupole couplings", "method": {"name": "r²SCAN+rVV10", "program": "dft", "known_error": "These runs use's own PAW data, which differ from the ground state's."}, "notes": ["The gradients are for atoms at rest. Vzz is the tensor's principal value of largest size. A coupling is the size of eQVzz/h, for the isotope's tabulated quadrupole moment Q (Stone, IAEA, INDC(NDS)-0833, 2021). A site's number counts its element's sites in the structure's order.", "Spin–orbit coupling is left out, which can move the gradients at and beside Ir. In our tests it moved some heavy elements' by next to nothing, and Bi's in Bi₂Se₃ by over half."], "caution": "Some of these results are doubtful; see the notes after them.", "values": {"sites": {"Ag": {"Vzz_1e21_V_per_m2": -2.29, "asymmetry": 0.83}, "Ir": {"Vzz_1e21_V_per_m2": 2.14, "asymmetry": 0.0, "Vzz_axis": "along c", "isotope": "191Ir", "quadrupole_coupling_size_MHz": 42.3, "highest_NQR_line_MHz": 21.1}, "Br1": {"Vzz_1e21_V_per_m2": -7.9, "asymmetry": 0.0, "isotope": "79Br", "quadrupole_coupling_size_MHz": 59.0, "highest_NQR_line_MHz": 29.5}, "Br2": {"Vzz_1e21_V_per_m2": 35.6, "asymmetry": 0.0, "isotope": "79Br", "quadrupole_coupling_size_MHz": 265, "highest_NQR_line_MHz": 133}}}, "structure": {"cell": {"a": 7.986, "c": 17.425}, "sites": [["Ag", "9d", 0.5, 0, 0.5], ["Ir", "3b", 0, 0, 0.5], ["Br", "6c", 0, 0, 0.2424], ["Br", "18h", 0.1451, 0.8549, 0.5834]], "relaxed_in": "r²SCAN+rVV10", "starting_structure": "a guess, made by putting other elements into another crystal's structure, and relaxing or resizing it with learned potentials"}, "ground_state": {"method": "r²SCAN+rVV10", "program": "dft", "energy_above_hull_meV_per_atom": 1, "magnetic_order": "none"}, "notes_on_the_results": {"notes": ["By Löwdin's projections in the DFT code, Ir's d orbitals hold 7.67 electrons, and dxy + dx²−y² − (dxz + dyz)/2 − dz² is +0.03, with z along the axis of Vzz. These counts move charge from anions to cations, so they compare only between sites with like neighbours, and to about 0.03 electron. A positive imbalance makes Vzz more positive, but uneven p orbitals, which aren't counted, often outweigh it.", "The gradient at Ir is less sure than the known error says.", "At Ag, Br1 and Br2, a coarser mesh of k-points may change the gradient by up to a quarter, or by 0.04 × 10²¹ V/m² where it is small.", "Where the asymmetry is near 1, Vzz's sign and axis say little.", "The remaining notes are on the crystal's structure and ground state.", "In our runs, under 1% of the halogen-rich crystals that began from a measured structure were metals without moments. So the real crystal may distort, split its valences or take moments, and have a gap, though HSE06 seldom opened one in such a metal's own structure."]}, "run_times": {"this_property": ["r²SCAN+rVV10 single point with electric field gradients (12 atoms, 676 k-points): 68 s on 4 vCPUs (Intel Xeon).", "r²SCAN+rVV10 single point with electric field gradients on a coarser k-mesh as a check (12 atoms, 7×7×7 k-mesh): 44 s on 4 vCPUs (Intel Xeon).", "r²SCAN+rVV10 single point (12 atoms, 7×7×7 k-mesh): 19 s on 16 vCPUs (Intel Xeon).", "Together these used 13 vCPU-minutes."]}}